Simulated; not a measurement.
{"material": "RhSb on β-Ga₂O₃(100)", "family": "contacts to zinc oxide and gallium oxide", "design": {"semiconductor": "beta-Ga2O3", "face": "(100)", "contact": "RhSb"}, "name": "RhSb on β-Ga₂O₃(100)", "semiconductor": "beta-Ga2O3", "semiconductor_face": "(100)", "contact": "RhSb", "contact_structure": "relaxed from COD 9009911", "contact_space_group": "Pnma", "spin": "none, so any magnetic order is left out", "terminating_element": null, "segregated_element": null, "method": "Periodic cells of alternating semiconductor and contact, each with two interfaces and its own orientation of the contact, which takes the strain. The learned potential PET-MAD chose each cell's endings and arrangement. The DFT code then relaxed all but the semiconductor's middle in r²SCAN (PAW, 480 eV). A barrier joins r²SCAN's Fermi level to the bulk's HSE06 band edges through the electrostatic potential in that middle. It and the interface energy are means of the cell's two interfaces. The interface energy is against the bulk semiconductor and the strained contact, whose strain energy is the learned potential's, at the chemical potentials given, and against the pure element for any added atoms. A relaxation has settled once its forces are under 0.12 eV/Å and the next step promises under 0.03 eV, or once they are under 0.35 eV/Å and two steps have gained under 0.03 eV.", "check_against_measurements": {"summary": "This method failed its comparison with measurements on such contacts. Against published electron barriers of 28 contacts on ZnO and β-Ga₂O₃, it was 0.57 eV off (root mean square), and 0.28 eV too low on average. The difference between two contacts was 0.75 eV off, which is worse than the 0.25 eV of predicting none, as it makes barriers vary with the metal far more than measured ones do. Compounds and interface energies are unchecked. That comparison came before the search was made to favour stoichiometric faces, and a rerun of most of its cases was still worse than predicting none. The calculated gaps of ZnO and β-Ga₂O₃ are only 2.50 and 4.19 eV, against a measured 3.35 (as quoted in Allen's thesis, University of Canterbury, 2008) and 4.88 (as quoted by Mock et al., Physical Review B 96, 245205, 2017), so hole barriers are probably too low. So these values are this method's, and aren't known to be a real contact's.", "properties": {}}, "notes": ["every interface is clean and at 0 K; the search lets the outer 3 to 4 Å of each crystal mix, which for a reactive metal can take up most or all of the contact, as that may be only 11 Å thick", "the search is short and can miss the lowest arrangement, and the barriers have no image lowering or band bending", "the k-mesh is shifted to leave out the zone's centre, so states at a band's very edge aren't sampled; a negative barrier means that the Fermi level lies in the band, and its size is rough"], "caution": "Some of these results are doubtful; see the notes after them.", "electron_barrier_eV": 1.06, "hole_barrier_eV": 3.13, "hse06_band_gap_eV": 4.19, "interface_energy_J_per_m2": 1.41, "values_are": "means over the cells", "cells_without_a_result": 0, "barrier_standard_error_eV": 0.16, "barrier_standard_error_is": "from the 0.27 eV by which such a contact's cells usually scatter", "chemical_potentials_against_the_elements_eV": {"Ga": -2.61, "O": -1.74, "Rh": -0.52, "Sb": -0.52}, "cells": [{"contact_face": "(100)", "contact_strains_percent": [-0.3, -5.0], "area_angstrom2": 70.6, "formula": "Ga64O96Rh30Sb36", "electron_barrier_eV": 1.11, "hole_barrier_eV": 3.07, "interface_energy_J_per_m2": 1.08, "k_mesh": [4, 2, 1], "largest_force_eV_per_angstrom": 0.068, "relaxation_settled": true, "thickest_mixed_layer_angstrom": 0.0, "contact_atoms": 66, "contact_atoms_over_3.6_angstrom_from_the_semiconductors": 60, "structure_from_the_learned_potential": {"lattice_angstrom": [[6.077, 0.0, 0.0], [0.0, 11.616, 0.0], [0.088, 0.261, 43.516]], "species": ["Sb", "Sb", "Sb", "Rh", "Rh", "Rh", "Rh", "Rh", "Rh", "Sb", "Sb", "Sb", "Sb", "Sb", "Sb", "O", "O", "O", "O", "O", "O", "O", "O", "Ga", "Ga", "Ga", "Ga", "Ga", "Ga", "Ga", "Ga", "O", "O", "O", "O", "O", "O", "O", "O", "Ga", "Ga", "Ga", "Ga", "Ga", "Ga", "Ga", "Ga", "O", "O", "O", "O", "O", "O", "O", "O", "O", "O", "O", "O", "O", "O", "O", "O", "Ga", "Ga", "Ga", "Ga", "Ga", "Ga", "Ga", "Ga", "O", "O", "O", "O", "O", "O", "O", "O", "Ga", "Ga", "Ga", "Ga", "Ga", "Ga", "Ga", "Ga", "O", "O", "O", "O", "O", "O", "O", "O", "O", "O", "O", "O", "O", "O", "O", "O", "Ga", "Ga", "Ga", "Ga", "Ga", "Ga", "Ga", "Ga", "O", "O", "O", "O", "O", "O", "O", "O", "Ga", "Ga", "Ga", "Ga", "Ga", "Ga", "Ga", "Ga", "O", "O", "O", "O", "O", "O", "O", "O", "O", "O", "O", "O", "O", "O", "O", "O", "Ga", "Ga", "Ga", "Ga", "Ga", "Ga", "Ga", "Ga", "O", "O", "O", "O", "O", "O", "O", "O", "Ga", "Ga", "Ga", "Ga", "Ga", "Ga", "Ga", "Ga", "O", "O", "O", "O", "O", "O", "O", "O", "Sb", "Sb", "Sb", "Sb", "Sb", "Sb", "Rh", "Rh", "Rh", "Rh", "Rh", "Rh", "Sb", "Sb", "Sb", "Sb", "Sb", "Sb", "Rh", "Rh", "Rh", "Rh", "Rh", "Rh", "Sb", "Sb", "Sb", "Sb", "Sb", "Sb", "Rh", "Rh", "Rh", "Rh", "Rh", "Rh", "Sb", "Sb", "Sb", "Sb", "Sb", "Sb", "Rh", "Rh", "Rh", "Rh", "Rh", "Rh", "Sb", "Sb", "Sb"], "cartesian_positions_angstrom": [[1.241, 3.09, -16.776], [1.244, 10.832, -16.75], [1.253, 6.972, -16.749], [4.91, 6.966, -15.704], [4.906, 10.838, -15.695], [4.904, 3.091, -15.718], [2.593, 1.16, -15.597], [2.593, 5.019, -15.585], [2.601, 8.912, -15.538], [0.108, 1.172, -14.314], [0.103, 5.014, -14.32], [0.101, 8.902, -14.29], [3.15, 3.081, -13.846], [3.159, 6.946, -13.826], [3.162, 10.879, -13.808], [4.569, 1.673, -11.021], [1.512, 1.676, -11.005], [1.52, 7.489, -10.99], [4.559, 7.49, -10.986], [4.57, 4.215, -10.985], [1.508, 4.213, -10.977], [1.521, 10.014, -10.969], [4.554, 10.011, -10.974], [3.037, 2.944, -10.755], [0.002, 8.75, -10.725], [0.002, 2.942, -10.72], [3.035, 8.749, -10.686], [4.559, 0.049, -10.081], [1.519, 0.049, -10.075], [1.518, 5.85, -10.072], [4.562, 5.85, -10.07], [3.04, 5.87, -9.032], [3.041, 0.059, -9.035], [6.075, 0.059, -9.033], [0.002, 5.87, -9.025], [3.041, 2.911, -8.855], [6.076, 2.91, -8.836], [0.0, 8.724, -8.831], [3.039, 8.721, -8.814], [1.525, 2.945, -7.812], [4.553, 2.945, -7.808], [1.514, 8.755, -7.79], [4.563, 8.755, -7.789], [3.039, 11.574, -7.059], [3.038, 5.764, -7.058], [6.076, 11.576, -7.06], [0.001, 5.759, -7.056], [1.522, 4.561, -6.975], [4.556, 4.562, -6.973], [1.518, 10.376, -6.968], [4.559, 10.376, -6.966], [1.522, 1.346, -6.881], [4.556, 1.346, -6.879], [4.559, 7.15, -6.874], [1.518, 7.15, -6.874], [0.001, 5.964, -5.054], [0.001, 0.159, -5.054], [3.039, 5.965, -5.054], [3.038, 0.158, -5.054], [0.0, 8.578, -4.931], [0.0, 2.77, -4.931], [3.038, 8.578, -4.931], [3.038, 2.77, -4.931], [1.519, 7.369, -4.864], [1.519, 1.561, -4.864], [4.557, 7.369, -4.864], [4.557, 1.561, -4.864], [0.0, 4.38, -4.054], [0.0, 10.188, -4.054], [3.038, 4.38, -4.054], [3.038, 10.188, -4.054], [1.519, 4.423, -3.02], [1.519, 10.231, -3.02], [4.557, 4.423, -3.02], [4.557, 10.231, -3.02], [1.519, 7.234, -2.931], [1.519, 1.426, -2.931], [4.557, 7.234, -2.931], [4.557, 1.426, -2.931], [3.038, 7.276, -1.897], [3.038, 1.469, -1.897], [0.0, 7.276, -1.897], [0.0, 1.469, -1.897], [1.519, 4.288, -1.087], [1.519, 10.096, -1.087], [4.557, 4.288, -1.087], [4.557, 10.096, -1.087], [3.038, 3.079, -1.02], [3.038, 8.886, -1.02], [0.0, 3.079, -1.02], [0.0, 8.886, -1.02], [3.038, 5.69, -0.913], [3.038, 11.498, -0.913], [0.0, 5.69, -0.913], [0.0, 11.498, -0.913], [1.519, 4.504, 0.913], [1.519, 10.312, 0.913], [4.557, 4.504, 0.913], [4.557, 10.312, 0.913], [1.519, 7.116, 1.02], [1.519, 1.308, 1.02], [4.557, 7.116, 1.02], [4.557, 1.308, 1.02], [3.038, 5.907, 1.087], [3.038, 0.099, 1.087], [0.0, 5.907, 1.087], [0.0, 0.099, 1.087], [1.519, 2.918, 1.897], [1.519, 8.726, 1.897], [4.557, 2.918, 1.897], [4.557, 8.726, 1.897], [3.038, 2.961, 2.931], [3.038, 8.769, 2.931], [0.0, 2.961, 2.931], [0.0, 8.769, 2.931], [3.038, 5.772, 3.02], [3.038, 11.58, 3.02], [0.0, 5.772, 3.02], [0.0, 11.58, 3.02], [4.557, 5.814, 4.054], [4.557, 0.006, 4.054], [1.519, 5.814, 4.054], [1.519, 0.006, 4.054], [3.038, 2.826, 4.864], [3.038, 8.634, 4.864], [0.0, 2.826, 4.864], [0.0, 8.634, 4.864], [4.557, 1.616, 4.931], [4.557, 7.424, 4.931], [1.519, 1.616, 4.931], [1.519, 7.424, 4.931], [4.558, 4.228, 5.054], [4.558, 10.038, 5.057], [1.519, 4.227, 5.055], [1.519, 10.039, 5.056], [3.037, 8.852, 6.875], [6.078, 8.852, 6.875], [6.075, 3.038, 6.881], [3.04, 3.039, 6.88], [0.0, 5.626, 6.968], [3.036, 5.626, 6.967], [3.04, 11.439, 6.975], [6.073, 11.439, 6.978], [1.517, 4.426, 7.058], [1.518, 10.243, 7.058], [4.556, 10.239, 7.061], [4.556, 4.429, 7.059], [0.007, 7.248, 7.789], [3.034, 7.248, 7.79], [3.045, 1.441, 7.809], [6.074, 1.441, 7.813], [4.559, 7.279, 8.811], [1.52, 7.278, 8.831], [1.523, 1.472, 8.838], [4.557, 1.472, 8.855], [1.519, 4.324, 9.03], [1.519, 10.13, 9.03], [4.555, 10.13, 9.036], [4.555, 4.324, 9.033], [3.036, 4.336, 10.078], [0.001, 10.152, 10.076], [0.001, 4.336, 10.075], [3.035, 10.152, 10.077], [4.558, 7.251, 10.683], [1.519, 1.444, 10.723], [1.516, 7.252, 10.726], [4.559, 1.443, 10.755], [-0.001, 5.987, 10.967], [3.04, 5.988, 10.97], [0.012, 0.174, 10.983], [6.072, 8.51, 10.99], [3.038, 8.509, 10.991], [3.029, 0.169, 10.995], [0.01, 2.709, 11.003], [3.026, 2.713, 11.018], [4.436, 5.26, 13.8], [4.437, 9.205, 13.804], [4.446, 1.426, 13.838], [1.423, 7.233, 14.269], [1.415, 11.123, 14.296], [1.414, 3.344, 14.295], [4.997, 7.232, 15.518], [5.005, 3.356, 15.581], [5.006, 11.114, 15.581], [2.691, 5.299, 15.683], [2.693, 1.429, 15.708], [2.689, 9.174, 15.685], [0.276, 5.302, 16.733], [0.273, 9.159, 16.734], [0.282, 1.425, 16.765], [3.265, 7.232, 17.472], [3.258, 11.098, 17.501], [3.258, 3.368, 17.501], [5.706, 7.229, 18.601], [5.706, 11.098, 18.621], [5.706, 3.362, 18.622], [1.977, 9.16, 18.741], [1.986, 1.424, 18.758], [1.977, 5.304, 18.742], [4.42, 9.159, 19.864], [4.426, 1.421, 19.872], [4.419, 5.3, 19.866], [1.371, 7.231, 20.548], [1.377, 11.096, 20.552], [1.377, 3.363, 20.554], [5.012, 7.232, 21.694], [5.014, 11.098, 21.692], [5.014, 3.361, 21.692], [2.677, 9.164, 21.805], [2.676, 1.421, 21.806], [2.676, 5.299, 21.806], [0.24, 9.162, 22.952], [0.235, 1.417, 22.945], [0.236, 5.297, 22.949], [3.269, 7.232, 23.635], [3.269, 11.094, 23.631], [3.264, 3.357, 23.627], [5.716, 7.232, 24.759], [5.716, 11.091, 24.755], [5.708, 3.354, 24.743], [1.986, 9.164, 24.895], [1.986, 1.416, 24.875], [1.986, 5.294, 24.88], [4.424, 9.163, 26.024], [4.43, 1.411, 25.998], [4.429, 5.294, 26.002]]}, "structure_relaxed_in_r2scan": {"lattice_angstrom": [[6.077, 0.0, 0.0], [0.0, 11.616, 0.0], [0.138, 0.269, 43.618]], "species": ["Sb", "Sb", "Sb", "Rh", "Rh", "Rh", "Rh", "Rh", "Rh", "Sb", "Sb", "Sb", "Sb", "Sb", "Sb", "O", "O", "O", "O", "O", "O", "O", "O", "Ga", "Ga", "Ga", "Ga", "Ga", "Ga", "Ga", "Ga", "O", "O", "O", "O", "O", "O", "O", "O", "Ga", "Ga", "Ga", "Ga", "Ga", "Ga", "Ga", "Ga", "O", "O", "O", "O", "O", "O", "O", "O", "O", "O", "O", "O", "O", "O", "O", "O", "Ga", "Ga", "Ga", "Ga", "Ga", "Ga", "Ga", "Ga", "O", "O", "O", "O", "O", "O", "O", "O", "Ga", "Ga", "Ga", "Ga", "Ga", "Ga", "Ga", "Ga", "O", "O", "O", "O", "O", "O", "O", "O", "O", "O", "O", "O", "O", "O", "O", "O", "Ga", "Ga", "Ga", "Ga", "Ga", "Ga", "Ga", "Ga", "O", "O", "O", "O", "O", "O", "O", "O", "Ga", "Ga", "Ga", "Ga", "Ga", "Ga", "Ga", "Ga", "O", "O", "O", "O", "O", "O", "O", "O", "O", "O", "O", "O", "O", "O", "O", "O", "Ga", "Ga", "Ga", "Ga", "Ga", "Ga", "Ga", "Ga", "O", "O", "O", "O", "O", "O", "O", "O", "Ga", "Ga", "Ga", "Ga", "Ga", "Ga", "Ga", "Ga", "O", "O", "O", "O", "O", "O", "O", "O", "Sb", "Sb", "Sb", "Sb", "Sb", "Sb", "Rh", "Rh", "Rh", "Rh", "Rh", "Rh", "Sb", "Sb", "Sb", "Sb", "Sb", "Sb", "Rh", "Rh", "Rh", "Rh", "Rh", "Rh", "Sb", "Sb", "Sb", "Sb", "Sb", "Sb", "Rh", "Rh", "Rh", "Rh", "Rh", "Rh", "Sb", "Sb", "Sb", "Sb", "Sb", "Sb", "Rh", "Rh", "Rh", "Rh", "Rh", "Rh", "Sb", "Sb", "Sb"], "cartesian_positions_angstrom": [[1.212, 3.089, -16.831], [1.223, 10.829, -16.822], [1.227, 6.962, -16.811], [4.874, 6.963, -15.796], [4.873, 10.83, -15.792], [4.87, 3.087, -15.792], [2.567, 1.156, -15.696], [2.567, 5.014, -15.677], [2.567, 8.903, -15.658], [0.086, 1.151, -14.418], [0.081, 5.024, -14.411], [0.079, 8.896, -14.401], [3.13, 3.072, -13.924], [3.152, 6.942, -13.912], [3.148, 10.865, -13.907], [4.576, 1.68, -10.968], [1.512, 1.681, -10.964], [1.52, 7.495, -10.948], [4.565, 7.496, -10.945], [4.578, 4.21, -10.943], [1.51, 4.209, -10.941], [1.524, 10.009, -10.929], [4.561, 10.008, -10.932], [3.043, 2.943, -10.772], [0.006, 8.751, -10.712], [0.006, 2.941, -10.698], [3.041, 8.748, -10.683], [4.563, 0.049, -10.068], [1.522, 0.049, -10.068], [1.52, 5.85, -10.065], [4.564, 5.85, -10.062], [3.042, 5.868, -9.009], [3.042, 0.055, -9.01], [6.08, 0.056, -9.007], [0.004, 5.868, -9.002], [3.043, 2.917, -8.846], [6.08, 2.914, -8.807], [0.003, 8.727, -8.808], [3.041, 8.725, -8.795], [1.534, 2.947, -7.809], [4.55, 2.947, -7.808], [1.518, 8.758, -7.785], [4.565, 8.758, -7.784], [3.04, 11.573, -7.056], [3.04, 5.763, -7.056], [6.079, 11.576, -7.056], [0.003, 5.756, -7.054], [1.526, 4.56, -6.952], [4.556, 4.56, -6.952], [1.521, 10.375, -6.943], [4.56, 10.375, -6.942], [1.525, 1.346, -6.865], [4.555, 1.346, -6.864], [4.56, 7.149, -6.858], [1.52, 7.15, -6.858], [0.001, 5.97, -5.036], [0.001, 0.165, -5.035], [3.04, 5.971, -5.034], [3.04, 0.165, -5.033], [0.0, 8.578, -4.931], [0.0, 2.77, -4.931], [3.038, 8.578, -4.931], [3.038, 2.77, -4.931], [1.519, 7.369, -4.864], [1.519, 1.561, -4.864], [4.557, 7.369, -4.864], [4.557, 1.561, -4.864], [0.0, 4.38, -4.054], [0.0, 10.188, -4.054], [3.038, 4.38, -4.054], [3.038, 10.188, -4.054], [1.519, 4.423, -3.02], [1.519, 10.231, -3.02], [4.557, 4.423, -3.02], [4.557, 10.231, -3.02], [1.519, 7.234, -2.931], [1.519, 1.426, -2.931], [4.557, 7.234, -2.931], [4.557, 1.426, -2.931], [3.038, 7.276, -1.897], [3.038, 1.469, -1.897], [0.0, 7.276, -1.897], [0.0, 1.469, -1.897], [1.519, 4.288, -1.087], [1.519, 10.096, -1.087], [4.557, 4.288, -1.087], [4.557, 10.096, -1.087], [3.038, 3.079, -1.02], [3.038, 8.886, -1.02], [0.0, 3.079, -1.02], [0.0, 8.886, -1.02], [3.038, 5.69, -0.913], [3.038, 11.498, -0.913], [0.0, 5.69, -0.913], [0.0, 11.498, -0.913], [1.519, 4.504, 0.913], [1.519, 10.312, 0.913], [4.557, 4.504, 0.913], [4.557, 10.312, 0.913], [1.519, 7.116, 1.02], [1.519, 1.308, 1.02], [4.557, 7.116, 1.02], [4.557, 1.308, 1.02], [3.038, 5.907, 1.087], [3.038, 0.099, 1.087], [0.0, 5.907, 1.087], [0.0, 0.099, 1.087], [1.519, 2.918, 1.897], [1.519, 8.726, 1.897], [4.557, 2.918, 1.897], [4.557, 8.726, 1.897], [3.038, 2.961, 2.931], [3.038, 8.769, 2.931], [0.0, 2.961, 2.931], [0.0, 8.769, 2.931], [3.038, 5.772, 3.02], [3.038, 11.58, 3.02], [0.0, 5.772, 3.02], [0.0, 11.58, 3.02], [4.557, 5.814, 4.054], [4.557, 0.006, 4.054], [1.519, 5.814, 4.054], [1.519, 0.006, 4.054], [3.038, 2.826, 4.864], [3.038, 8.634, 4.864], [0.0, 2.826, 4.864], [0.0, 8.634, 4.864], [4.557, 1.616, 4.931], [4.557, 7.424, 4.931], [1.519, 1.616, 4.931], [1.519, 7.424, 4.931], [4.556, 4.222, 5.034], [4.556, 10.032, 5.035], [1.518, 4.222, 5.035], [1.517, 10.033, 5.036], [3.035, 8.853, 6.857], [6.075, 8.853, 6.856], [6.07, 3.04, 6.863], [3.04, 3.04, 6.863], [-0.002, 5.628, 6.937], [3.034, 5.627, 6.938], [3.038, 11.442, 6.949], [6.068, 11.442, 6.949], [1.516, 4.426, 7.053], [1.516, 10.246, 7.052], [4.554, 10.239, 7.054], [4.554, 4.429, 7.053], [0.001, 7.244, 7.781], [3.029, 7.244, 7.781], [3.045, 1.438, 7.806], [6.06, 1.438, 7.807], [4.554, 7.277, 8.79], [1.515, 7.276, 8.805], [1.515, 1.471, 8.803], [4.552, 1.469, 8.846], [1.514, 4.33, 9.001], [1.514, 10.133, 9.0], [4.552, 10.134, 9.007], [4.552, 4.33, 9.006], [3.031, 4.338, 10.062], [-0.003, 10.152, 10.062], [-0.004, 4.337, 10.062], [3.03, 10.152, 10.06], [4.554, 7.252, 10.676], [1.511, 1.445, 10.693], [1.512, 7.252, 10.71], [4.551, 1.444, 10.772], [-0.005, 5.993, 10.922], [3.032, 5.994, 10.923], [0.008, 0.178, 10.937], [6.072, 8.507, 10.942], [3.031, 8.505, 10.942], [3.015, 0.176, 10.94], [0.008, 2.706, 10.958], [3.015, 2.708, 10.962], [4.428, 5.261, 13.865], [4.428, 9.198, 13.866], [4.451, 1.423, 13.885], [1.421, 7.23, 14.354], [1.416, 11.103, 14.367], [1.415, 3.358, 14.37], [5.008, 7.229, 15.606], [5.009, 3.35, 15.645], [5.01, 11.111, 15.644], [2.702, 5.296, 15.746], [2.705, 1.422, 15.746], [2.702, 9.164, 15.747], [0.274, 5.297, 16.769], [0.273, 9.163, 16.766], [0.288, 1.422, 16.786], [3.277, 7.23, 17.525], [3.267, 11.098, 17.54], [3.266, 3.362, 17.542], [5.718, 7.23, 18.674], [5.716, 11.098, 18.683], [5.716, 3.361, 18.684], [1.972, 9.159, 18.779], [1.979, 1.421, 18.791], [1.973, 5.301, 18.781], [4.428, 9.162, 19.893], [4.433, 1.421, 19.897], [4.428, 5.298, 19.894], [1.388, 7.23, 20.585], [1.39, 11.098, 20.584], [1.39, 3.361, 20.585], [5.014, 7.23, 21.74], [5.015, 11.1, 21.74], [5.015, 3.358, 21.74], [2.697, 9.165, 21.826], [2.696, 1.421, 21.826], [2.696, 5.295, 21.825], [0.246, 9.163, 22.982], [0.244, 1.42, 22.982], [0.245, 5.297, 22.983], [3.284, 7.231, 23.674], [3.281, 11.098, 23.672], [3.279, 3.36, 23.67], [5.74, 7.233, 24.79], [5.738, 11.095, 24.784], [5.734, 3.36, 24.78], [1.994, 9.163, 24.891], [1.996, 1.42, 24.882], [1.995, 5.297, 24.888], [4.436, 9.165, 26.041], [4.447, 1.418, 26.025], [4.443, 5.296, 26.034]]}}, {"contact_face": "(001)", "contact_strains_percent": [1.3, -0.3], "area_angstrom2": 70.6, "formula": "Ga64O96Rh24Sb24", "electron_barrier_eV": 0.88, "hole_barrier_eV": 3.31, "interface_energy_J_per_m2": 1.62, "k_mesh": [4, 2, 1], "largest_force_eV_per_angstrom": 0.11, "relaxation_settled": true, "thickest_mixed_layer_angstrom": 0.0, "contact_atoms": 48, "contact_atoms_over_3.6_angstrom_from_the_semiconductors": 42, "structure_from_the_learned_potential": {"lattice_angstrom": [[6.077, 0.0, 0.0], [0.0, 11.616, 0.0], [-1.545, -5.456, 39.077]], "species": ["Sb", "Sb", "Sb", "Sb", "Sb", "Sb", "Rh", "Rh", "Rh", "Rh", "Rh", "Rh", "Sb", "Sb", "Sb", "O", "O", "O", "O", "O", "O", "O", "O", "Ga", "Ga", "Ga", "Ga", "Ga", "Ga", "Ga", "Ga", "O", "O", "O", "O", "O", "O", "O", "O", "Ga", "Ga", "Ga", "Ga", "Ga", "Ga", "Ga", "Ga", "O", "O", "O", "O", "O", "O", "O", "O", "O", "O", "O", "O", "O", "O", "O", "O", "Ga", "Ga", "Ga", "Ga", "Ga", "Ga", "Ga", "Ga", "O", "O", "O", "O", "O", "O", "O", "O", "Ga", "Ga", "Ga", "Ga", "Ga", "Ga", "Ga", "Ga", "O", "O", "O", "O", "O", "O", "O", "O", "O", "O", "O", "O", "O", "O", "O", "O", "Ga", "Ga", "Ga", "Ga", "Ga", "Ga", "Ga", "Ga", "O", "O", "O", "O", "O", "O", "O", "O", "Ga", "Ga", "Ga", "Ga", "Ga", "Ga", "Ga", "Ga", "O", "O", "O", "O", "O", "O", "O", "O", "O", "O", "O", "O", "O", "O", "O", "O", "Ga", "Ga", "Ga", "Ga", "Ga", "Ga", "Ga", "Ga", "O", "O", "O", "O", "O", "O", "O", "O", "Ga", "Ga", "Ga", "Ga", "Ga", "Ga", "Ga", "Ga", "O", "O", "O", "O", "O", "O", "O", "O", "Sb", "Sb", "Sb", "Rh", "Rh", "Rh", "Rh", "Rh", "Rh", "Sb", "Sb", "Sb", "Sb", "Sb", "Sb", "Rh", "Rh", "Rh", "Rh", "Rh", "Rh", "Sb", "Sb", "Sb", "Sb", "Sb", "Sb", "Rh", "Rh", "Rh", "Rh", "Rh", "Rh"], "cartesian_positions_angstrom": [[5.787, 4.978, -16.965], [5.789, 8.849, -16.942], [5.786, 1.104, -16.97], [3.295, 3.04, -15.686], [3.296, 10.777, -15.663], [3.296, 6.918, -15.657], [1.513, 1.11, -15.152], [1.512, 4.973, -15.141], [1.509, 8.851, -15.114], [4.725, 4.96, -14.613], [4.724, 1.115, -14.618], [4.744, 8.854, -14.572], [0.36, 6.893, -13.763], [0.368, 10.809, -13.754], [0.367, 3.035, -13.747], [4.547, 1.671, -11.03], [1.549, 1.672, -10.99], [1.509, 7.484, -11.015], [4.547, 7.493, -11.004], [4.547, 4.215, -10.996], [1.511, 10.014, -10.987], [1.549, 4.214, -10.962], [4.544, 10.011, -10.987], [0.008, 2.94, -10.776], [3.049, 2.94, -10.708], [6.058, 8.752, -10.696], [3.034, 8.75, -10.713], [4.556, 0.05, -10.091], [1.524, 0.049, -10.068], [4.556, 5.85, -10.086], [1.526, 5.849, -10.065], [6.073, 0.047, -9.039], [6.074, 5.881, -9.039], [3.045, 0.045, -9.032], [3.046, 5.886, -9.028], [0.0, 2.909, -8.866], [3.049, 2.907, -8.828], [6.072, 8.719, -8.822], [3.029, 8.721, -8.831], [1.515, 2.944, -7.818], [4.573, 2.945, -7.806], [4.548, 8.754, -7.79], [1.515, 8.755, -7.785], [6.077, 5.765, -7.06], [6.074, 11.574, -7.058], [3.038, 11.576, -7.059], [3.04, 5.758, -7.058], [1.518, 4.564, -6.985], [4.564, 4.564, -6.975], [1.518, 10.377, -6.968], [4.556, 10.373, -6.963], [1.517, 1.346, -6.885], [4.563, 1.345, -6.88], [4.556, 7.151, -6.875], [1.518, 7.15, -6.875], [0.001, 5.965, -5.056], [0.001, 0.158, -5.054], [3.038, 5.963, -5.058], [3.038, 0.159, -5.057], [0.0, 8.578, -4.931], [0.0, 2.77, -4.931], [3.038, 8.578, -4.931], [3.038, 2.77, -4.931], [1.519, 7.369, -4.864], [1.519, 1.561, -4.864], [4.557, 7.369, -4.864], [4.557, 1.561, -4.864], [0.0, 4.38, -4.054], [0.0, 10.188, -4.054], [3.038, 4.38, -4.054], [3.038, 10.188, -4.054], [1.519, 4.423, -3.02], [1.519, 10.231, -3.02], [4.557, 4.423, -3.02], [4.557, 10.231, -3.02], [1.519, 7.234, -2.931], [1.519, 1.426, -2.931], [4.557, 7.234, -2.931], [4.557, 1.426, -2.931], [3.038, 7.276, -1.897], [3.038, 1.469, -1.897], [0.0, 7.276, -1.897], [0.0, 1.469, -1.897], [1.519, 4.288, -1.087], [1.519, 10.096, -1.087], [4.557, 4.288, -1.087], [4.557, 10.096, -1.087], [3.038, 3.079, -1.02], [3.038, 8.886, -1.02], [0.0, 3.079, -1.02], [0.0, 8.886, -1.02], [3.038, 5.69, -0.913], [3.038, 11.498, -0.913], [0.0, 5.69, -0.913], [0.0, 11.498, -0.913], [1.519, 4.504, 0.913], [1.519, 10.312, 0.913], [4.557, 4.504, 0.913], [4.557, 10.312, 0.913], [1.519, 7.116, 1.02], [1.519, 1.308, 1.02], [4.557, 7.116, 1.02], [4.557, 1.308, 1.02], [3.038, 5.907, 1.087], [3.038, 0.099, 1.087], [0.0, 5.907, 1.087], [0.0, 0.099, 1.087], [1.519, 2.918, 1.897], [1.519, 8.726, 1.897], [4.557, 2.918, 1.897], [4.557, 8.726, 1.897], [3.038, 2.961, 2.931], [3.038, 8.769, 2.931], [0.0, 2.961, 2.931], [0.0, 8.769, 2.931], [3.038, 5.772, 3.02], [3.038, 11.58, 3.02], [0.0, 5.772, 3.02], [0.0, 11.58, 3.02], [4.557, 5.814, 4.054], [4.557, 0.006, 4.054], [1.519, 5.814, 4.054], [1.519, 0.006, 4.054], [3.038, 2.826, 4.864], [3.038, 8.634, 4.864], [0.0, 2.826, 4.864], [0.0, 8.634, 4.864], [4.557, 1.616, 4.931], [4.557, 7.424, 4.931], [1.519, 1.616, 4.931], [1.519, 7.424, 4.931], [4.558, 4.231, 5.058], [4.558, 10.036, 5.057], [1.518, 4.23, 5.056], [1.519, 10.036, 5.054], [3.041, 3.041, 6.877], [0.001, 3.043, 6.877], [0.003, 8.847, 6.886], [3.034, 8.849, 6.881], [6.077, 11.433, 6.97], [3.04, 11.436, 6.966], [3.032, 5.63, 6.978], [0.001, 5.628, 6.989], [4.556, 10.234, 7.058], [4.553, 4.435, 7.058], [1.52, 10.235, 7.058], [1.518, 4.429, 7.06], [0.006, 1.439, 7.787], [3.05, 1.439, 7.792], [3.026, 7.25, 7.808], [0.006, 7.25, 7.819], [4.568, 1.47, 8.833], [1.526, 1.471, 8.823], [4.549, 7.283, 8.83], [1.521, 7.281, 8.867], [4.551, 10.148, 9.031], [4.55, 4.308, 9.03], [1.523, 10.144, 9.038], [1.522, 4.312, 9.04], [6.072, 10.146, 10.068], [6.07, 4.346, 10.068], [3.04, 10.144, 10.09], [3.04, 4.346, 10.09], [4.56, 1.446, 10.716], [1.538, 1.444, 10.697], [4.546, 7.254, 10.711], [1.511, 7.254, 10.775], [3.052, 0.182, 10.984], [6.086, 0.178, 10.989], [6.05, 5.98, 10.964], [3.047, 2.702, 11.008], [6.085, 2.707, 11.012], [3.049, 5.979, 11.003], [6.046, 8.523, 10.988], [3.048, 8.523, 11.026], [1.145, 7.266, 13.747], [1.142, 3.418, 13.742], [1.144, 11.115, 13.746], [2.843, 1.459, 14.563], [2.862, 9.192, 14.609], [2.863, 5.34, 14.606], [0.005, 1.46, 15.104], [-0.0, 9.199, 15.145], [-0.001, 5.332, 15.143], [4.293, 11.147, 15.653], [4.292, 3.385, 15.654], [4.294, 7.264, 15.676], [1.805, 9.202, 16.962], [1.805, 5.325, 16.958], [1.802, 1.457, 16.933], [0.011, 3.389, 17.602], [0.014, 7.264, 17.618], [0.011, 11.148, 17.602], [3.06, 3.387, 18.262], [3.065, 7.264, 18.27], [3.06, 11.147, 18.263], [4.845, 5.322, 18.957], [4.846, 9.207, 18.952], [4.846, 1.459, 18.962], [1.198, 3.39, 20.11], [1.2, 7.26, 20.117], [1.201, 11.145, 20.112], [2.984, 5.322, 20.803], [2.981, 9.204, 20.795], [2.985, 1.465, 20.807], [-0.043, 5.323, 21.464], [-0.045, 9.206, 21.45], [-0.042, 1.462, 21.469]]}, "structure_relaxed_in_r2scan": {"lattice_angstrom": [[6.077, 0.0, 0.0], [0.0, 11.616, 0.0], [-1.488, -5.453, 39.332]], "species": ["Sb", "Sb", "Sb", "Sb", "Sb", "Sb", "Rh", "Rh", "Rh", "Rh", "Rh", "Rh", "Sb", "Sb", "Sb", "O", "O", "O", "O", "O", "O", "O", "O", "Ga", "Ga", "Ga", "Ga", "Ga", "Ga", "Ga", "Ga", "O", "O", "O", "O", "O", "O", "O", "O", "Ga", "Ga", "Ga", "Ga", "Ga", "Ga", "Ga", "Ga", "O", "O", "O", "O", "O", "O", "O", "O", "O", "O", "O", "O", "O", "O", "O", "O", "Ga", "Ga", "Ga", "Ga", "Ga", "Ga", "Ga", "Ga", "O", "O", "O", "O", "O", "O", "O", "O", "Ga", "Ga", "Ga", "Ga", "Ga", "Ga", "Ga", "Ga", "O", "O", "O", "O", "O", "O", "O", "O", "O", "O", "O", "O", "O", "O", "O", "O", "Ga", "Ga", "Ga", "Ga", "Ga", "Ga", "Ga", "Ga", "O", "O", "O", "O", "O", "O", "O", "O", "Ga", "Ga", "Ga", "Ga", "Ga", "Ga", "Ga", "Ga", "O", "O", "O", "O", "O", "O", "O", "O", "O", "O", "O", "O", "O", "O", "O", "O", "Ga", "Ga", "Ga", "Ga", "Ga", "Ga", "Ga", "Ga", "O", "O", "O", "O", "O", "O", "O", "O", "Ga", "Ga", "Ga", "Ga", "Ga", "Ga", "Ga", "Ga", "O", "O", "O", "O", "O", "O", "O", "O", "Sb", "Sb", "Sb", "Rh", "Rh", "Rh", "Rh", "Rh", "Rh", "Sb", "Sb", "Sb", "Sb", "Sb", "Sb", "Rh", "Rh", "Rh", "Rh", "Rh", "Rh", "Sb", "Sb", "Sb", "Sb", "Sb", "Sb", "Rh", "Rh", "Rh", "Rh", "Rh", "Rh"], "cartesian_positions_angstrom": [[5.752, 4.974, -17.145], [5.757, 8.846, -17.145], [5.752, 1.104, -17.146], [3.247, 3.038, -15.827], [3.256, 10.786, -15.818], [3.258, 6.908, -15.812], [1.439, 1.102, -15.282], [1.44, 4.974, -15.278], [1.439, 8.847, -15.265], [4.7, 4.952, -14.819], [4.7, 1.12, -14.82], [4.697, 8.853, -14.82], [0.307, 6.899, -13.87], [0.315, 10.798, -13.86], [0.324, 3.034, -13.843], [4.547, 1.674, -10.988], [1.546, 1.674, -10.964], [1.524, 7.493, -10.948], [4.554, 7.495, -10.952], [4.545, 4.212, -10.96], [1.523, 10.006, -10.928], [1.55, 4.212, -10.938], [4.554, 10.006, -10.936], [0.007, 2.942, -10.792], [3.049, 2.939, -10.704], [6.072, 8.749, -10.678], [3.042, 8.748, -10.683], [4.559, 0.05, -10.075], [1.526, 0.049, -10.058], [4.559, 5.846, -10.069], [1.528, 5.846, -10.054], [6.077, 0.053, -9.013], [6.078, 5.87, -9.012], [3.046, 0.051, -9.006], [3.047, 5.873, -9.001], [0.002, 2.914, -8.863], [3.046, 2.911, -8.814], [6.077, 8.724, -8.793], [3.038, 8.725, -8.794], [1.511, 2.945, -7.821], [4.576, 2.946, -7.814], [4.557, 8.758, -7.773], [1.52, 8.758, -7.773], [6.079, 5.76, -7.054], [6.078, 11.576, -7.054], [3.041, 11.577, -7.053], [3.042, 5.753, -7.051], [1.518, 4.558, -6.962], [4.566, 4.557, -6.956], [1.521, 10.378, -6.941], [4.56, 10.376, -6.937], [1.517, 1.347, -6.871], [4.564, 1.346, -6.868], [4.559, 7.147, -6.857], [1.52, 7.147, -6.858], [0.002, 5.97, -5.038], [0.002, 0.165, -5.036], [3.039, 5.969, -5.04], [3.039, 0.166, -5.038], [0.0, 8.578, -4.931], [0.0, 2.77, -4.931], [3.038, 8.578, -4.931], [3.038, 2.77, -4.931], [1.519, 7.369, -4.864], [1.519, 1.561, -4.864], [4.557, 7.369, -4.864], [4.557, 1.561, -4.864], [0.0, 4.38, -4.054], [0.0, 10.188, -4.054], [3.038, 4.38, -4.054], [3.038, 10.188, -4.054], [1.519, 4.423, -3.02], [1.519, 10.231, -3.02], [4.557, 4.423, -3.02], [4.557, 10.231, -3.02], [1.519, 7.234, -2.931], [1.519, 1.426, -2.931], [4.557, 7.234, -2.931], [4.557, 1.426, -2.931], [3.038, 7.276, -1.897], [3.038, 1.469, -1.897], [0.0, 7.276, -1.897], [0.0, 1.469, -1.897], [1.519, 4.288, -1.087], [1.519, 10.096, -1.087], [4.557, 4.288, -1.087], [4.557, 10.096, -1.087], [3.038, 3.079, -1.02], [3.038, 8.886, -1.02], [0.0, 3.079, -1.02], [0.0, 8.886, -1.02], [3.038, 5.69, -0.913], [3.038, 11.498, -0.913], [0.0, 5.69, -0.913], [0.0, 11.498, -0.913], [1.519, 4.504, 0.913], [1.519, 10.312, 0.913], [4.557, 4.504, 0.913], [4.557, 10.312, 0.913], [1.519, 7.116, 1.02], [1.519, 1.308, 1.02], [4.557, 7.116, 1.02], [4.557, 1.308, 1.02], [3.038, 5.907, 1.087], [3.038, 0.099, 1.087], [0.0, 5.907, 1.087], [0.0, 0.099, 1.087], [1.519, 2.918, 1.897], [1.519, 8.726, 1.897], [4.557, 2.918, 1.897], [4.557, 8.726, 1.897], [3.038, 2.961, 2.931], [3.038, 8.769, 2.931], [0.0, 2.961, 2.931], [0.0, 8.769, 2.931], [3.038, 5.772, 3.02], [3.038, 11.58, 3.02], [0.0, 5.772, 3.02], [0.0, 11.58, 3.02], [4.557, 5.814, 4.054], [4.557, 0.006, 4.054], [1.519, 5.814, 4.054], [1.519, 0.006, 4.054], [3.038, 2.826, 4.864], [3.038, 8.634, 4.864], [0.0, 2.826, 4.864], [0.0, 8.634, 4.864], [4.557, 1.616, 4.931], [4.557, 7.424, 4.931], [1.519, 1.616, 4.931], [1.519, 7.424, 4.931], [4.556, 4.226, 5.039], [4.556, 10.028, 5.036], [1.517, 4.224, 5.037], [1.517, 10.029, 5.034], [3.036, 3.048, 6.856], [-0.001, 3.048, 6.857], [0.002, 8.847, 6.869], [3.03, 8.848, 6.866], [6.075, 11.433, 6.936], [3.035, 11.435, 6.932], [3.029, 5.637, 6.954], [0.001, 5.636, 6.962], [4.554, 10.234, 7.048], [4.553, 4.442, 7.05], [1.518, 10.234, 7.05], [1.516, 4.434, 7.053], [-0.002, 1.436, 7.769], [3.038, 1.436, 7.769], [3.018, 7.249, 7.811], [0.008, 7.249, 7.819], [4.557, 1.47, 8.79], [1.518, 1.47, 8.789], [4.548, 7.282, 8.811], [1.516, 7.28, 8.862], [4.547, 10.146, 8.997], [4.547, 4.321, 8.999], [1.518, 10.143, 9.008], [1.517, 4.324, 9.01], [6.066, 10.146, 10.049], [6.066, 4.349, 10.05], [3.036, 10.145, 10.068], [3.036, 4.35, 10.069], [4.552, 1.447, 10.679], [1.524, 1.447, 10.673], [4.544, 7.256, 10.7], [1.51, 7.255, 10.792], [3.041, 0.189, 10.928], [6.07, 0.188, 10.92], [6.044, 5.984, 10.933], [3.04, 2.699, 10.951], [6.071, 2.701, 10.943], [3.049, 5.984, 10.96], [6.044, 8.524, 10.954], [3.049, 8.523, 10.981], [1.177, 7.264, 13.801], [1.186, 3.409, 13.817], [1.185, 11.123, 13.815], [2.875, 1.456, 14.763], [2.873, 9.184, 14.765], [2.874, 5.348, 14.767], [0.057, 1.458, 15.213], [0.057, 9.202, 15.228], [0.056, 5.329, 15.229], [4.315, 11.135, 15.761], [4.314, 3.394, 15.76], [4.326, 7.266, 15.771], [1.822, 9.201, 17.091], [1.822, 5.329, 17.092], [1.817, 1.459, 17.089], [0.019, 3.395, 17.716], [0.02, 7.262, 17.725], [0.022, 11.14, 17.713], [3.078, 3.394, 18.381], [3.079, 7.266, 18.382], [3.081, 11.138, 18.379], [4.865, 5.327, 19.068], [4.867, 9.204, 19.062], [4.866, 1.458, 19.063], [1.22, 3.392, 20.212], [1.217, 7.264, 20.212], [1.22, 11.14, 20.206], [3.005, 5.33, 20.896], [3.006, 9.201, 20.894], [3.009, 1.457, 20.896], [-0.013, 5.327, 21.56], [-0.011, 9.206, 21.55], [-0.01, 1.454, 21.561]]}}, {"contact_face": "(001)", "contact_strains_percent": [4.3, -3.2], "area_angstrom2": 70.6, "formula": "Ga64O96Rh24Sb24", "electron_barrier_eV": 1.18, "hole_barrier_eV": 3.01, "interface_energy_J_per_m2": 1.53, "k_mesh": [6, 2, 1], "largest_force_eV_per_angstrom": 0.082, "relaxation_settled": true, "thickest_mixed_layer_angstrom": 0.0, "contact_atoms": 48, "contact_atoms_over_3.6_angstrom_from_the_semiconductors": 42, "structure_from_the_learned_potential": {"lattice_angstrom": [[0.0, 5.808, 0.0], [-12.153, 0.0, 0.0], [4.585, 1.447, 39.371]], "species": ["Sb", "Sb", "Sb", "Sb", "Sb", "Sb", "Rh", "Rh", "Rh", "Rh", "Rh", "Rh", "Sb", "Sb", "Sb", "O", "O", "O", "O", "O", "O", "O", "O", "Ga", "Ga", "Ga", "Ga", "Ga", "Ga", "Ga", "Ga", "O", "O", "O", "O", "O", "O", "O", "O", "Ga", "Ga", "Ga", "Ga", "Ga", "Ga", "Ga", "Ga", "O", "O", "O", "O", "O", "O", "O", "O", "O", "O", "O", "O", "O", "O", "O", "O", "Ga", "Ga", "Ga", "Ga", "Ga", "Ga", "Ga", "Ga", "O", "O", "O", "O", "O", "O", "O", "O", "Ga", "Ga", "Ga", "Ga", "Ga", "Ga", "Ga", "Ga", "O", "O", "O", "O", "O", "O", "O", "O", "O", "O", "O", "O", "O", "O", "O", "O", "Ga", "Ga", "Ga", "Ga", "Ga", "Ga", "Ga", "Ga", "O", "O", "O", "O", "O", "O", "O", "O", "Ga", "Ga", "Ga", "Ga", "Ga", "Ga", "Ga", "Ga", "O", "O", "O", "O", "O", "O", "O", "O", "O", "O", "O", "O", "O", "O", "O", "O", "Ga", "Ga", "Ga", "Ga", "Ga", "Ga", "Ga", "Ga", "O", "O", "O", "O", "O", "O", "O", "O", "Ga", "Ga", "Ga", "Ga", "Ga", "Ga", "Ga", "Ga", "O", "O", "O", "O", "O", "O", "O", "O", "Sb", "Sb", "Sb", "Rh", "Rh", "Rh", "Rh", "Rh", "Rh", "Sb", "Sb", "Sb", "Sb", "Sb", "Sb", "Rh", "Rh", "Rh", "Rh", "Rh", "Rh", "Sb", "Sb", "Sb", "Sb", "Sb", "Sb", "Rh", "Rh", "Rh", "Rh", "Rh", "Rh"], "cartesian_positions_angstrom": [[-10.638, 2.684, -17.113], [-2.53, 2.689, -17.099], [-6.592, 2.689, -17.099], [-0.506, 0.252, -15.748], [-8.607, 0.252, -15.748], [-4.556, 0.254, -15.735], [-10.636, 4.388, -15.21], [-2.522, 4.39, -15.178], [-6.597, 4.389, -15.176], [-10.632, 1.595, -14.791], [-2.513, 1.606, -14.769], [-6.598, 1.605, -14.77], [-4.558, 3.222, -13.935], [-0.483, 3.233, -13.87], [-8.63, 3.232, -13.869], [-10.633, 1.672, -11.026], [-7.573, 1.676, -10.999], [-1.54, 1.676, -11.0], [-10.634, 4.21, -10.976], [-4.556, 1.686, -10.983], [-4.557, 4.205, -10.983], [-7.574, 4.211, -10.967], [-1.541, 4.211, -10.966], [-9.116, 2.941, -10.756], [-0.0, 2.941, -10.756], [-3.035, 2.936, -10.688], [-6.08, 2.936, -10.689], [-10.633, 0.048, -10.086], [-7.59, 0.048, -10.07], [-1.523, 0.048, -10.07], [-4.556, 0.047, -10.071], [-9.114, 0.063, -9.037], [-12.152, 0.063, -9.036], [-3.042, 0.058, -9.022], [-6.07, 0.057, -9.023], [-0.002, 2.908, -8.854], [-9.112, 2.909, -8.854], [-3.042, 2.914, -8.809], [-6.072, 2.914, -8.811], [-10.633, 2.944, -7.823], [-7.606, 2.946, -7.8], [-1.507, 2.946, -7.8], [-4.557, 2.947, -7.773], [-12.149, 5.765, -7.064], [-9.118, 5.765, -7.064], [-3.036, 5.763, -7.054], [-6.079, 5.763, -7.054], [-10.633, 4.561, -6.98], [-7.599, 4.565, -6.968], [-1.515, 4.565, -6.968], [-4.557, 4.568, -6.95], [-10.633, 1.348, -6.882], [-7.598, 1.345, -6.876], [-1.516, 1.345, -6.876], [-4.557, 1.341, -6.866], [-3.035, 0.158, -5.05], [0.004, 0.158, -5.054], [-9.117, 0.158, -5.054], [-6.079, 0.158, -5.05], [-3.038, 2.77, -4.931], [0.0, 2.77, -4.931], [-9.115, 2.77, -4.931], [-6.076, 2.77, -4.931], [-1.519, 1.561, -4.864], [-10.634, 1.561, -4.864], [-7.596, 1.561, -4.864], [-4.557, 1.561, -4.864], [-3.038, 4.38, -4.054], [0.0, 4.38, -4.054], [-9.115, 4.38, -4.054], [-6.076, 4.38, -4.054], [-1.519, 4.423, -3.02], [-10.634, 4.423, -3.02], [-7.596, 4.423, -3.02], [-4.557, 4.423, -3.02], [-1.519, 1.426, -2.931], [-10.634, 1.426, -2.931], [-7.596, 1.426, -2.931], [-4.557, 1.426, -2.931], [0.0, 1.469, -1.897], [-9.115, 1.469, -1.897], [-6.076, 1.469, -1.897], [-3.038, 1.469, -1.897], [-1.519, 4.288, -1.087], [-10.634, 4.288, -1.087], [-7.596, 4.288, -1.087], [-4.557, 4.288, -1.087], [0.0, 3.079, -1.02], [-9.115, 3.079, -1.02], [-6.076, 3.079, -1.02], [-3.038, 3.079, -1.02], [0.0, 5.69, -0.913], [-9.115, 5.69, -0.913], [-6.076, 5.69, -0.913], [-3.038, 5.69, -0.913], [-1.519, 4.504, 0.913], [-10.634, 4.504, 0.913], [-7.596, 4.504, 0.913], [-4.557, 4.504, 0.913], [-1.519, 1.308, 1.02], [-10.634, 1.308, 1.02], [-7.596, 1.308, 1.02], [-4.557, 1.308, 1.02], [0.0, 0.099, 1.087], [-9.115, 0.099, 1.087], [-6.076, 0.099, 1.087], [-3.038, 0.099, 1.087], [-1.519, 2.918, 1.897], [-10.634, 2.918, 1.897], [-7.596, 2.918, 1.897], [-4.557, 2.918, 1.897], [0.0, 2.961, 2.931], [-9.115, 2.961, 2.931], [-6.076, 2.961, 2.931], [-3.038, 2.961, 2.931], [0.0, 5.772, 3.02], [-9.115, 5.772, 3.02], [-6.076, 5.772, 3.02], [-3.038, 5.772, 3.02], [-10.634, 0.006, 4.054], [-7.596, 0.006, 4.054], [-4.557, 0.006, 4.054], [-1.519, 0.006, 4.054], [0.0, 2.826, 4.864], [-9.115, 2.826, 4.864], [-6.076, 2.826, 4.864], [-3.038, 2.826, 4.864], [-10.634, 1.616, 4.931], [-7.596, 1.616, 4.931], [-4.557, 1.616, 4.931], [-1.519, 1.616, 4.931], [-10.637, 4.229, 5.055], [-7.599, 4.228, 5.051], [-4.554, 4.228, 5.051], [-1.517, 4.229, 5.055], [-6.076, 3.045, 6.868], [-9.118, 3.042, 6.876], [-3.036, 3.042, 6.876], [0.0, 3.038, 6.882], [-6.078, 5.626, 6.953], [-9.12, 5.628, 6.97], [-3.036, 5.628, 6.971], [-0.002, 5.633, 6.982], [-4.557, 4.432, 7.055], [-7.6, 4.431, 7.055], [-1.518, 4.429, 7.064], [-10.639, 4.43, 7.064], [-6.074, 1.44, 7.776], [-3.027, 1.441, 7.801], [-9.123, 1.441, 7.799], [0.001, 1.442, 7.821], [-7.591, 1.47, 8.811], [-4.559, 1.471, 8.812], [-1.52, 1.476, 8.853], [-10.63, 1.476, 8.85], [-7.593, 4.326, 9.024], [-4.563, 4.326, 9.024], [-1.519, 4.322, 9.038], [-10.636, 4.322, 9.037], [-6.078, 4.34, 10.074], [-9.112, 4.339, 10.072], [-3.044, 4.34, 10.072], [-0.0, 4.339, 10.09], [-7.598, 1.449, 10.69], [-4.555, 1.45, 10.692], [-1.518, 1.445, 10.754], [-10.634, 1.444, 10.75], [-3.057, 0.178, 10.967], [-9.094, 0.176, 10.967], [-6.076, 0.181, 10.983], [-6.079, 2.702, 10.986], [0.002, 0.176, 10.981], [-9.097, 2.708, 10.998], [-3.06, 2.71, 11.0], [0.0, 2.713, 11.027], [-10.121, 1.188, 13.901], [-1.976, 1.186, 13.9], [-6.047, 1.197, 13.96], [-8.09, 2.814, 14.798], [-4.007, 2.814, 14.798], [0.025, 2.824, 14.816], [-8.087, 0.03, 15.204], [-4.013, 0.03, 15.207], [0.026, 0.031, 15.237], [-6.049, 4.167, 15.764], [-10.101, 4.169, 15.775], [-1.999, 4.169, 15.777], [-8.084, 1.73, 17.126], [-4.023, 1.731, 17.127], [0.023, 1.737, 17.138], [-10.106, 0.059, 17.825], [-2.002, 0.059, 17.826], [-6.054, 0.059, 17.81], [-10.102, 2.979, 18.361], [-2.003, 2.979, 18.361], [-6.053, 2.978, 18.346], [0.024, 4.646, 19.103], [-4.03, 4.648, 19.092], [-8.076, 4.648, 19.092], [-10.105, 1.22, 20.307], [-1.997, 1.22, 20.307], [-6.051, 1.222, 20.297], [0.025, 2.89, 21.053], [-4.024, 2.888, 21.036], [-8.079, 2.888, 21.036], [0.025, 0.001, 21.588], [-4.026, 0.002, 21.572], [-8.077, 0.002, 21.572]]}, "structure_relaxed_in_r2scan": {"lattice_angstrom": [[0.0, 5.808, 0.0], [-12.153, 0.0, 0.0], [4.584, 1.421, 39.52]], "species": ["Sb", "Sb", "Sb", "Sb", "Sb", "Sb", "Rh", "Rh", "Rh", "Rh", "Rh", "Rh", "Sb", "Sb", "Sb", "O", "O", "O", "O", "O", "O", "O", "O", "Ga", "Ga", "Ga", "Ga", "Ga", "Ga", "Ga", "Ga", "O", "O", "O", "O", "O", "O", "O", "O", "Ga", "Ga", "Ga", "Ga", "Ga", "Ga", "Ga", "Ga", "O", "O", "O", "O", "O", "O", "O", "O", "O", "O", "O", "O", "O", "O", "O", "O", "Ga", "Ga", "Ga", "Ga", "Ga", "Ga", "Ga", "Ga", "O", "O", "O", "O", "O", "O", "O", "O", "Ga", "Ga", "Ga", "Ga", "Ga", "Ga", "Ga", "Ga", "O", "O", "O", "O", "O", "O", "O", "O", "O", "O", "O", "O", "O", "O", "O", "O", "Ga", "Ga", "Ga", "Ga", "Ga", "Ga", "Ga", "Ga", "O", "O", "O", "O", "O", "O", "O", "O", "Ga", "Ga", "Ga", "Ga", "Ga", "Ga", "Ga", "Ga", "O", "O", "O", "O", "O", "O", "O", "O", "O", "O", "O", "O", "O", "O", "O", "O", "Ga", "Ga", "Ga", "Ga", "Ga", "Ga", "Ga", "Ga", "O", "O", "O", "O", "O", "O", "O", "O", "Ga", "Ga", "Ga", "Ga", "Ga", "Ga", "Ga", "Ga", "O", "O", "O", "O", "O", "O", "O", "O", "Sb", "Sb", "Sb", "Rh", "Rh", "Rh", "Rh", "Rh", "Rh", "Sb", "Sb", "Sb", "Sb", "Sb", "Sb", "Rh", "Rh", "Rh", "Rh", "Rh", "Rh", "Sb", "Sb", "Sb", "Sb", "Sb", "Sb", "Rh", "Rh", "Rh", "Rh", "Rh", "Rh"], "cartesian_positions_angstrom": [[-10.635, 2.664, -17.232], [-2.528, 2.67, -17.223], [-6.588, 2.67, -17.223], [-0.508, 0.272, -15.842], [-8.608, 0.271, -15.842], [-4.558, 0.272, -15.818], [-10.635, 4.398, -15.356], [-2.526, 4.394, -15.331], [-6.591, 4.394, -15.331], [-10.635, 1.618, -14.907], [-2.518, 1.624, -14.898], [-6.598, 1.624, -14.898], [-4.558, 3.261, -13.986], [-0.478, 3.276, -13.955], [-8.638, 3.276, -13.955], [-10.634, 1.67, -10.994], [-7.572, 1.675, -10.966], [-1.543, 1.675, -10.966], [-10.634, 4.199, -10.955], [-4.558, 1.682, -10.942], [-4.557, 4.2, -10.923], [-7.572, 4.2, -10.933], [-1.543, 4.2, -10.933], [-9.112, 2.931, -10.752], [-0.003, 2.931, -10.751], [-3.04, 2.932, -10.677], [-6.075, 2.932, -10.677], [-10.634, 0.04, -10.084], [-7.59, 0.042, -10.064], [-1.525, 0.042, -10.064], [-4.557, 0.043, -10.05], [-9.116, 0.057, -9.019], [-12.152, 0.057, -9.019], [-3.038, 0.056, -8.997], [-6.076, 0.056, -8.997], [-0.003, 2.91, -8.842], [-9.112, 2.91, -8.843], [-3.042, 2.915, -8.792], [-6.073, 2.915, -8.792], [-10.634, 2.946, -7.825], [-7.609, 2.948, -7.797], [-1.506, 2.948, -7.796], [-4.557, 2.949, -7.767], [-12.148, 5.764, -7.061], [-9.12, 5.764, -7.061], [-3.034, 5.761, -7.048], [-6.081, 5.761, -7.048], [-10.634, 4.558, -6.966], [-7.603, 4.563, -6.95], [-1.512, 4.563, -6.95], [-4.557, 4.567, -6.932], [-10.634, 1.347, -6.874], [-7.602, 1.342, -6.865], [-1.513, 1.342, -6.865], [-4.557, 1.338, -6.855], [-3.034, 0.164, -5.034], [0.004, 0.163, -5.039], [-9.119, 0.163, -5.039], [-6.081, 0.164, -5.034], [-3.038, 2.77, -4.931], [0.0, 2.77, -4.931], [-9.115, 2.77, -4.931], [-6.076, 2.77, -4.931], [-1.519, 1.561, -4.864], [-10.634, 1.561, -4.864], [-7.596, 1.561, -4.864], [-4.557, 1.561, -4.864], [-3.038, 4.38, -4.054], [0.0, 4.38, -4.054], [-9.115, 4.38, -4.054], [-6.076, 4.38, -4.054], [-1.519, 4.423, -3.02], [-10.634, 4.423, -3.02], [-7.596, 4.423, -3.02], [-4.557, 4.423, -3.02], [-1.519, 1.426, -2.931], [-10.634, 1.426, -2.931], [-7.596, 1.426, -2.931], [-4.557, 1.426, -2.931], [0.0, 1.469, -1.897], [-9.115, 1.469, -1.897], [-6.076, 1.469, -1.897], [-3.038, 1.469, -1.897], [-1.519, 4.288, -1.087], [-10.634, 4.288, -1.087], [-7.596, 4.288, -1.087], [-4.557, 4.288, -1.087], [0.0, 3.079, -1.02], [-9.115, 3.079, -1.02], [-6.076, 3.079, -1.02], [-3.038, 3.079, -1.02], [0.0, 5.69, -0.913], [-9.115, 5.69, -0.913], [-6.076, 5.69, -0.913], [-3.038, 5.69, -0.913], [-1.519, 4.504, 0.913], [-10.634, 4.504, 0.913], [-7.596, 4.504, 0.913], [-4.557, 4.504, 0.913], [-1.519, 1.308, 1.02], [-10.634, 1.308, 1.02], [-7.596, 1.308, 1.02], [-4.557, 1.308, 1.02], [0.0, 0.099, 1.087], [-9.115, 0.099, 1.087], [-6.076, 0.099, 1.087], [-3.038, 0.099, 1.087], [-1.519, 2.918, 1.897], [-10.634, 2.918, 1.897], [-7.596, 2.918, 1.897], [-4.557, 2.918, 1.897], [0.0, 2.961, 2.931], [-9.115, 2.961, 2.931], [-6.076, 2.961, 2.931], [-3.038, 2.961, 2.931], [0.0, 5.772, 3.02], [-9.115, 5.772, 3.02], [-6.076, 5.772, 3.02], [-3.038, 5.772, 3.02], [-10.634, 0.006, 4.054], [-7.596, 0.006, 4.054], [-4.557, 0.006, 4.054], [-1.519, 0.006, 4.054], [0.0, 2.826, 4.864], [-9.115, 2.826, 4.864], [-6.076, 2.826, 4.864], [-3.038, 2.826, 4.864], [-10.634, 1.616, 4.931], [-7.596, 1.616, 4.931], [-4.557, 1.616, 4.931], [-1.519, 1.616, 4.931], [-10.638, 4.224, 5.039], [-7.6, 4.222, 5.034], [-4.553, 4.223, 5.035], [-1.515, 4.224, 5.039], [-6.076, 3.05, 6.854], [-9.121, 3.045, 6.864], [-3.032, 3.044, 6.865], [-0.0, 3.04, 6.874], [-6.076, 5.628, 6.93], [-9.123, 5.632, 6.948], [-3.03, 5.632, 6.95], [-0.0, 5.637, 6.966], [-4.552, 4.434, 7.047], [-7.601, 4.434, 7.047], [-1.514, 4.431, 7.06], [-10.64, 4.431, 7.06], [-6.076, 1.438, 7.766], [-3.024, 1.44, 7.798], [-9.128, 1.44, 7.796], [-0.001, 1.441, 7.826], [-7.592, 1.473, 8.79], [-4.561, 1.473, 8.791], [-1.522, 1.479, 8.845], [-10.631, 1.478, 8.843], [-7.595, 4.332, 8.995], [-4.558, 4.332, 8.996], [-1.518, 4.331, 9.019], [-10.635, 4.331, 9.018], [-6.077, 4.346, 10.048], [-9.108, 4.348, 10.062], [-3.045, 4.348, 10.063], [0.0, 4.35, 10.083], [-7.594, 1.457, 10.675], [-4.559, 1.457, 10.677], [-1.522, 1.458, 10.755], [-10.631, 1.458, 10.752], [-3.063, 0.189, 10.933], [-9.09, 0.189, 10.932], [-6.077, 0.188, 10.923], [-6.077, 2.708, 10.94], [0.001, 0.19, 10.954], [-9.09, 2.715, 10.964], [-3.063, 2.715, 10.966], [0.001, 2.72, 10.993], [-10.132, 1.151, 13.939], [-1.971, 1.151, 13.937], [-6.05, 1.166, 13.97], [-8.091, 2.804, 14.878], [-4.01, 2.804, 14.878], [0.024, 2.81, 14.888], [-8.084, 0.034, 15.313], [-4.018, 0.034, 15.314], [0.025, 0.03, 15.34], [-6.051, 4.156, 15.799], [-10.102, 4.157, 15.823], [-2.001, 4.157, 15.824], [-8.081, 1.76, 17.204], [-4.021, 1.76, 17.204], [0.025, 1.766, 17.214], [-10.104, 0.046, 17.868], [-1.999, 0.046, 17.869], [-6.051, 0.045, 17.844], [-10.1, 2.963, 18.437], [-2.003, 2.963, 18.438], [-6.052, 2.962, 18.421], [0.025, 4.655, 19.152], [-4.029, 4.659, 19.138], [-8.073, 4.659, 19.137], [-10.106, 1.193, 20.362], [-1.997, 1.193, 20.362], [-6.051, 1.197, 20.347], [0.025, 2.89, 21.078], [-4.024, 2.889, 21.062], [-8.079, 2.889, 21.061], [0.025, -0.001, 21.655], [-4.028, -0.002, 21.632], [-8.075, -0.002, 21.632]]}}], "notes_on_the_results": {"known_limit": "This design's search didn't favour stoichiometric faces.", "notes": ["the chemical potentials given are in the middle of the range that the two crystals allow; the search could add or remove atoms at those, as if from a reservoir, and the interface energy includes what that gained; had the two crystals been their only source, with pure elements left over, the same cells would give about 1.5 J/m², or less if those elements reacted in turn", "the valence edge is the highest level on the k-mesh, without spin–orbit coupling, so the gap and the hole barrier may be a little over this method's converged values"]}, "run_times": ["structure search with the learned potential PET-MAD, 4 runs (110 to 226 atoms): 558 to 1,256 s each on 16 vCPUs (AMD EPYC).", "r²SCAN relaxation, 3 runs (208 to 226 atoms): 489 to 909 s each on 16 vCPUs (AMD EPYC, Intel Xeon).", "r²SCAN single point (226 atoms): 835 s on 16 vCPUs (AMD EPYC).", "r²SCAN single point, 2 runs (208 atoms): 213 to 362 s each on 16 vCPUs (AMD EPYC, Intel Xeon)."]}